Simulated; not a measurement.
{"formula": "Ba3Tc2O7", "space_group": "I4/mmm", "property": "magnetic ground state among collinear orders", "method": {"name": "r²SCAN", "program": "dft", "known_error": "On insulators without a U in our tests, it told rightly whether a magnet has a net moment or is an antiferromagnet in 124 of 135, missed measured ordered moments by 0.4 μB on average, and gave an order to 9 of 22 that really have none. Its competing phases and elements may have used any of our builds. Put on one zero, their energies agreed within 0.13 meV per atom in nine of ten, but about one magnetic run in fifty ended in another state."}, "notes": ["The moments are spins alone, and a site's is that within a sphere whose radius is about 0.4 of its atom's shortest bond. That holds only a third to three quarters of a 4d or 5d ion's spin.", "A label such as O2 counts that element's sites, in the structure's order."], "caution": "Some of these results are doubtful; see the notes after them.", "values": {"magnetic_order": "antiferromagnetic", "kind_of_order_is_decided_in_this_method": true, "net_moment_μB_per_formula_unit": 0.0, "site_moments_μB": {"Tc": [1.52, -1.52], "O2": [0.07, -0.07]}, "list_of_orders": [{"order": "the ground state's order (spins opposed in all of the Tc–Tc pairs at 4.06 Å, all at 4.13 Å and half at 7.18 Å)", "energy_meV_per_magnetic_atom": -318}, {"order": "spins opposed in all of the Tc–Tc pairs at 4.06 Å, none at 4.13 Å and half at 7.18 Å", "energy_meV_per_magnetic_atom": -267}, {"order": "spins opposed in half of the Tc–Tc pairs at 4.06 Å, all at 4.13 Å and half at 7.18 Å", "energy_meV_per_magnetic_atom": -203}, {"order": "spins opposed in half of the Tc–Tc pairs at 4.06 Å, none at 4.13 Å and half at 7.18 Å", "energy_meV_per_magnetic_atom": -141}, {"order": "parallel spins", "energy_meV_per_magnetic_atom": 0}]}, "structure": {"cell": {"a": 4.03, "c": 21.485}, "sites": [["Ba", "2a", 0, 0, 0], ["Ba", "4e", 0, 0, 0.1844], ["Tc", "4e", 0, 0, 0.4046], ["O", "2b", 0, 0, 0.5], ["O", "4e", 0, 0, 0.3106], ["O", "8g", 0, 0.5, 0.0954]], "relaxed_in": "r²SCAN", "starting_structure": "a calculated one from the Alexandria database"}, "ground_state": {"method": "r²SCAN", "program": "dft", "energy_above_hull_meV_per_atom": 0}, "notes_on_the_results": {"notes": ["By their coarse meshes of k-points, the list's energies can be several meV off.", "Spins are opposed in all of the Tc–Tc pairs at 4.03 Å and in all at 4.10 Å. The pairs that O bridges at over 140° are Tc–O–Tc at 4.03 Å (180°) and 4.10 Å (180°), all opposed.", "This is the lowest state found from nine collinear starts. The list's distances and energies, per Tc, are from rougher runs with fewer k-points, on the structure relaxed from parallel spins. With the two compared states relaxed and with the full k-points, this state lies 333 meV per Tc below parallel spins. The list leaves out further states, from −69 up. In the list, the state at 0 is a metal.", "Without a U, the gap in r²SCAN of a compound with moments on an open d shell can be several times too narrow."]}}